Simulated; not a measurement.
{"formula": "ErBO3", "space_group": "C2/c", "property": "Bader charges", "method": {"name": "r²SCAN, with Bader's analysis of the density", "program": "our DFT code", "known_error": "In our tests on ten compounds of lanthanides with 4f in the core, our DFT code's charge on the lanthanide was 0.03 to 0.08 e higher than VASP's, and no other element's differed by more."}, "notes": ["A Bader charge is not an oxidation state: in a salt it's usually smaller, and in an alloy it also counts how the atoms share the space.", "Our own script averages the atoms' charges, and gives any maximum of the density on a bond between two like atoms of a non-metal or metalloid to those atoms.", "The remaining notes are on the crystal's structure and ground state.", "Er is calculated as trivalent, with its 4f electrons held in the core, so their moment and levels are left out. Its PAW file is pslibrary's, regenerated with an added f projector that was set by agreement with VASP.", "The gap in r²SCAN is usually too narrow, but the 4f levels that are left out, above all Pr's and Tb's, can really lie inside a wide gap, and make the real one narrower still."], "values": {"mean_charges_e": {"Er": 2.26, "B": 2.44, "O": -1.57}, "mean_basin_volumes_Å3": {"Er": 12.3, "B": 1.2, "O": 13.2}}, "structure": {"cell": {"a": 11.207, "b": 6.481, "c": 9.479, "beta": 112.79}, "sites": [["Er", "4c", 0.25, 0.25, 0], ["Er", "8f", 0.0855, 0.2442, 0.4994], ["B", "4e", 0, 0.8254, 0.25], ["B", "8f", 0.1205, 0.4617, 0.2467], ["O", "4e", 0, 0.3638, 0.25], ["O", "8f", 0.0487, 0.0651, 0.8929], ["O", "8f", 0.1091, 0.3078, 0.7481], ["O", "8f", 0.1256, 0.4078, 0.1011], ["O", "8f", 0.2235, 0.4066, 0.3892]], "relaxed_in": "r²SCAN", "starting_structure": "a measured one from the Crystallography Open Database"}, "ground_state": {"method": "r²SCAN", "program": "our DFT code", "energy_above_hull_meV_per_atom": 0, "magnetic_order_without_4f_moments": "none"}, "run_times": {"this_property": ["Our DFT code, r²SCAN single point with Bader charges (30 atoms, 144 k-points): 34 s on 16 vCPUs (AMD EPYC)."]}}